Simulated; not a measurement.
{"formula": "C7H7BrO2", "space_group": "P2_1", "property": "refractive index and optical absorption", "method": {"name": "r²SCAN+rVV10 by independent particles, moved to HSE06's gap, without excitons, local fields, phonons or spin–orbit coupling", "program": "dft", "known_error": "In our tests on three crystals of molecules or rare-gas atoms the refractive index was 6 to 9% too high, partly because their relaxed cells are denser than the measured ones."}, "notes": ["Local fields, which are strong in a molecule or a molecular ion, would lower the index most along its bonds, and can halve the birefringence, though they hardly changed a carbonate's.", "The onsets rest on HSE06's gap, which is too narrow in such crystals, and leave out excitons, which lower a real edge and so take back much of that error, or reverse it. In our two tests, that gap lay 0.3 and 0.4 eV above the measured edge of absorption.", "Coordinates of k are in the reciprocal axes of the conventional cell.", "The remaining notes are on the crystal's structure and ground state.", "In a crystal of molecules, the gap in r²SCAN+rVV10 was typically 35 to 45% narrower than by G₀W₀ in our tests."], "values": {"refractive_index_at_long_wavelengths": 1.7, "electronic_permittivity": 2.88, "refractive_index_at_589_nm": 1.72, "refractive_index_at_589_nm_by_polarisation": {"at 3° from c": 1.66, "along b": 1.73, "nearly perpendicular to the bc plane": 1.78}, "birefringence_at_long_wavelengths": 0.113, "birefringence_at_589_nm": 0.123, "abbe_number": 43, "onset_of_direct_absorption_at_1_per_μm_eV": 5.85, "onset_above_band_gap_eV": 0.07, "onset_of_direct_absorption_at_10_per_μm_eV": 5.85, "direct_absorption_at_589_nm_per_μm": 0, "efficiency_of_an_ideal_solar_cell_0.5_μm_thick_by_direct_absorption_percent": 0.0}, "structure": {"cell": {"a": 7.156, "b": 5.223, "c": 9.276, "beta": 92.73}, "sites": [["C", "2a", 0.0367, 0, 0.3154], ["C", "2a", 0.0523, 0.7625, 0.7104], ["C", "2a", 0.0913, 0.8227, 0.8662], ["C", "2a", 0.215, 0.6455, 0.6296], ["C", "2a", 0.2359, 0.7188, 0.9409], ["C", "2a", 0.3711, 0.5427, 0.8727], ["C", "2a", 0.3962, 0.6056, 0.7151], ["H", "2a", -0.006, 0.9485, 0.9176], ["H", "2a", 0.0252, 0.4138, 0.3468], ["H", "2a", 0.2341, 0.7196, 0.5218], ["H", "2a", 0.2571, 0.7604, 0.055], ["H", "2a", 0.3204, 0.3437, 0.8762], ["H", "2a", 0.4834, 0.4657, 0.6633], ["H", "2a", 0.5064, 0.5432, 0.9321], ["O", "2a", 0.11, 0.3978, 0.6165], ["O", "2a", 0.1785, 0.8908, 0.2898], ["Br", "2a", 0.4619, 0.4287, 0.3013]], "relaxed_in": "r²SCAN+rVV10", "starting_structure": "a measured one from the Crystallography Open Database"}, "ground_state": {"method": "r²SCAN+rVV10", "program": "dft", "energy_above_hull_meV_per_atom": 265, "magnetic_order": "none"}, "notes_on_the_results": {"notes": ["Every transition is moved up by 1.03 eV, which makes the least direct gap 5.85 eV, as in HSE06. The band gap in HSE06 is 5.78 eV, and without phonons nothing is absorbed between the two.", "The transition across r²SCAN+rVV10's least direct gap, at a point near k = (0, 0.22, 0), is weak: its Kane energy 2|p|²/m is 0.29 eV, as a mean over polarisations. The first transition at that point whose mean Kane energy is 1 eV or more lies 0.14 eV higher. But absorption is strong just above that gap, so the transition across the least direct gap doesn't describe the edge.", "Up to 13 eV, the mean ε₂, smoothed by 0.1 eV, has peaks of 2.5 at 6.0 eV, 1.4 at 6.5 eV, 2.6 at 7.8 eV and 4.2 at 8.8 eV."]}, "run_times": {"this_property": ["HSE06 single point with band energies (34 atoms, 18 k-points, bands at 10 k-points): 30 s on 16 vCPUs (AMD EPYC).", "r²SCAN+rVV10 single point with independent-particle optics (34 atoms, 48 k-points, 24-point k-mesh for the optics, 138 bands, k·p interpolation between the k-points): 23 s on 16 vCPUs (AMD EPYC).", "r²SCAN+rVV10 single point with independent-particle optics (34 atoms, 48 k-points, 1 k-point for the optics, 56 empty bands): 26 s on 16 vCPUs (AMD EPYC).", "Together these used 21 vCPU-minutes."]}}